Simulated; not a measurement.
{"formula": "Fe2ZrSi", "space_group": "Fm-3m", "property": "elastic stiffness", "method": {"name": "r²SCAN, from the stresses under strains of about 1% with the atoms relaxed, at 0 K", "program": "dft", "known_error": "In our tests of r²SCAN on semiconductors and insulators without moments, the bulk modulus was typically 6% from the measured one (167 crystals), and the shear modulus 4%, mostly too high (57)."}, "notes": ["The constants are the independent ones, in Voigt's notation.", "The first three moduli are a polycrystal's, as Hill's means of Reuss's and Voigt's bounds, and they give the sound speeds and the Debye temperature. The hydrostatic bulk modulus is a single crystal's, in the limit of zero pressure. The minimum conductivity is Cahill's estimate of what vibrations alone would carry in the same solid fully disordered, at high temperature, and isn't the crystal's.", "An elastically stable crystal can still have unstable vibrations.", "The remaining notes are on the crystal's structure and ground state.", "r²SCAN puts the magnetic metals Cr, Fe and Co too low in energy beside many of their compounds, so one that has been made can seem unstable, most of all where that element is among its competing phases.", "In an intermetallic compound, boride, carbide or silicide of a transition metal, the gap in r²SCAN can be too wide as well as too narrow."], "values": {"bulk_modulus_GPa": 219, "shear_modulus_GPa": 126, "young_modulus_GPa": 318, "poisson_ratio": 0.26, "elastically_stable": true, "elastic_constants_GPa": {"C11": 415, "C12": 121, "C44": 114}, "density_g_per_cm3": 7.51, "hydrostatic_bulk_modulus_GPa": 219, "bulk_modulus_bounds_GPa": [219, 219], "shear_modulus_bounds_GPa": [125, 127], "universal_anisotropy_index": 0.08, "bulk_over_shear_modulus": 1.73, "young_moduli_along_x_y_z_GPa": [361, 361, 361], "linear_compressibilities_along_x_y_z_per_TPa": [1.52, 1.52, 1.52], "longitudinal_sound_speed_km_per_s": 7.18, "transverse_sound_speed_km_per_s": 4.1, "mean_sound_speed_km_per_s": 4.56, "debye_temperature_K": 580, "minimum_lattice_thermal_conductivity_W_per_m_K": 1.6}, "structure": {"cell": {"a": 5.891}, "sites": [["Fe", "8c", 0.25, 0.25, 0.25], ["Zr", "4a", 0, 0, 0], ["Si", "4b", 0.5, 0.5, 0.5]], "relaxed_in": "r²SCAN", "starting_structure": "a calculated one from the Open Quantum Materials Database"}, "ground_state": {"method": "r²SCAN", "program": "dft", "energy_above_hull_meV_per_atom": 257, "magnetic_order": "none"}, "run_times": {"this_property": ["r²SCAN relaxation in a fixed cell for the elastic constants, 2 runs (4 atoms, 1,024 k-points, 3 steps): 7 s each on 4 vCPUs (AMD EPYC)."]}}